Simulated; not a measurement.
{"formula": "Hf4Co5Zn", "space_group": "P4/mmm", "property": "relaxed structure and formation energy", "method": {"name": "r²SCAN", "program": "dft", "known_error": "On magnetic metals in our tests, it missed measured formation enthalpies by 0.08 eV per atom and volumes by 2% on average. Its competing phases and elements may have used any of our builds. Put on one zero, their energies agreed within 0.13 meV per atom in nine of ten, but about one magnetic run in fifty ended in another state."}, "notes": ["A learned potential took the relaxation's first steps, and DFT finished it. No distortion of lower symmetry was looked for, except any that an order of spins or orbitals brings, so the crystal may be unstable against one.", "The values with spin–orbit coupling rest on a further run, with no atom moved and the spins started along c. All the others leave it out.", "The hull is built from a list of measured and predicted phases of these elements, in the same method. Most of those were relaxed by a learned potential and then loosely by DFT, which in a few left the potential's cell as it was.", "In our tests the cohesive energies of 22 transition metals missed by 0.4 eV per atom on average, and a compound carries its elements' errors in proportion.", "The states at the Fermi level are averaged over about 0.1 eV.", "A label such as Hf1 counts that element's sites, in the structure's order.", "The formation energy is relative to hcp Hf, ferromagnetic fcc Co (lower in r²SCAN than its usual form) and hcp Zn.", "Our list of phases has no other structure of this formula, so none was compared.", "r²SCAN puts the magnetic metals Cr, Fe and Co too low in energy beside many of their compounds, so one that has been made can seem unstable, most of all where that element is among its competing phases. In our tests, the formation energies of CoSb, Co₂P, Zr₂Co, HfCo₂, FeGe, FeSi and Cr₃Si lay about 0.1 to 0.2 eV per atom above measured ones, but those of Pt's alloys with Cr or Fe (CrPt₃, FePt, FePt₃ and Fe₃Pt) lay about as far below.", "r²SCAN can give a metal moments that are too large, or that the real one lacks, and can choose the wrong order."], "caution": "Some of these results are doubtful; see the notes after them.", "structure": {"cell": {"a": 3.147, "c": 15.213}, "sites": [["Hf", "2g", 0, 0, 0.1049], ["Hf", "2g", 0, 0, 0.3142], ["Co", "1c", 0.5, 0.5, 0], ["Co", "2h", 0.5, 0.5, 0.2094], ["Co", "2h", 0.5, 0.5, 0.4129], ["Zn", "1b", 0, 0, 0.5]], "relaxed_in": "r²SCAN", "before_relaxation": {"source": "a calculated one from the Alexandria database", "space_group": "P4/mmm", "cell": {"a": 3.144, "c": 15.119}, "sites": [["Hf", "2g", 0, 0, 0.1052], ["Hf", "2g", 0, 0, 0.3146], ["Co", "1c", 0.5, 0.5, 0], ["Co", "2h", 0.5, 0.5, 0.2087], ["Co", "2h", 0.5, 0.5, 0.4099], ["Zn", "1b", 0, 0, 0.5]]}}, "values": {"formation_energy_eV_per_atom": -0.33, "energy_above_hull_meV_per_atom": 17, "cohesive_energy_eV_per_atom": 5.39, "band_gap_eV": 0.0, "states_at_fermi_level_per_eV_per_atom": 0.48, "unenhanced_sommerfeld_coefficient_mJ_per_K2_per_mol_of_atoms": 1.14, "density_g_per_cm3": 11.83, "volume_Å3_per_atom": 15.07, "magnetic_order": "ferrimagnetic", "kind_of_order_is_decided_in_this_method": false, "net_moment_μB_per_formula_unit": 2.85, "formation_energy_with_spin_orbit_eV_per_atom": -0.339, "band_gap_with_spin_orbit_eV": 0.0, "states_at_fermi_level_with_spin_orbit_per_eV_per_atom": 0.46, "dimensions_of_bonding": 3, "is_polar": false, "nearest_neighbours_Å": {"Co–Zn": 2.59, "Hf–Co": 2.68}, "neighbours": {"Hf1": "8 Co at 2.74 Å and 6 Hf (4 at 3.15, 1 at 3.18 and 1 at 3.19 Å)", "Hf2": "8 Co (4 at 2.68 and 4 at 2.74 Å), 1 Zn at 2.83 Å and 5 Hf (4 at 3.15 and 1 at 3.18 Å)", "Co1": "8 Hf at 2.74 Å and 6 Co (4 at 3.15 and 2 at 3.19 Å)", "Co2": "8 Hf at 2.74 Å and 6 Co (1 at 3.10, 4 at 3.15 and 1 at 3.19 Å)", "Co3": "4 Zn at 2.59 Å, 6 Co (1 at 2.65, 1 at 3.10 and 4 at 3.15 Å) and 4 Hf at 2.68 Å", "Zn": "8 Co at 2.59 Å and 2 Hf at 2.83 Å"}, "shortest_distances_of_other_pairs_Å": {"Zn–Zn": 3.15}, "lowest_mixture_of_other_formulas": [{"formula": "HfCo", "space_group": "Pm-3m", "share_of_atoms": 0.529, "formation_energy_eV_per_atom": -0.412, "structure_is_from": "the Materials Project"}, {"formula": "HfCoZn", "space_group": "Cmcm", "share_of_atoms": 0.3, "formation_energy_eV_per_atom": -0.308, "structure_is_from": "Alexandria"}, {"formula": "Hf6Co23", "space_group": "Fm-3m", "share_of_atoms": 0.171, "formation_energy_eV_per_atom": -0.211, "structure_is_from": "the Materials Project"}], "energy_above_that_mixture_meV_per_atom": 17}, "notes_on_the_results": {"notes": ["The magnetic order is undecided, since the lowest states are too close to rank with confidence."]}, "run_times": {"relaxation_and_ground_state": ["The learned potential PET-OMat, first guess at the structure, which DFT may not use (10 atoms): 10 s on 4 vCPUs (AMD EPYC).", "r²SCAN single point, 18 runs (10 atoms): from 12 s (324 k-points, light settings) to 98 s (576 k-points, spin-polarised) on 4 vCPUs, summing to 11 min.", "r²SCAN single point, 21 runs (20 atoms, spin-polarised): from 16 s to 77 s (both of those: 200 k-points, light settings) on 16 vCPUs, summing to 13 min.", "r²SCAN relaxation, 10 runs (spin-polarised): from 22 s (10 atoms, 288 k-points, 5 steps) to 89 s (20 atoms, 140 k-points, 6 steps) on 16 vCPUs, summing to 7.2 min.", "r²SCAN single point (20 atoms, 196 k-points, spin-polarised, light settings): 35 s on 16 vCPUs (Intel Xeon).", "r²SCAN single point with band energies (10 atoms, 576 k-points, bands at 162 k-points, spin-polarised): 62 s on 16 vCPUs (Intel Xeon).", "r²SCAN single point with density of states (10 atoms, 162 k-points, 1,296-point k-mesh for the density of states, spin-polarised): 41 s on 16 vCPUs (Intel Xeon).", "r²SCAN+SOC single point with density of states (10 atoms, 162 k-points, 1,296-point k-mesh for the density of states): 74 s on 16 vCPUs (Intel Xeon).", "Together these used 7.0 vCPU-hours."]}}